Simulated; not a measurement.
{"formula": "LaPd4Ag2", "space_group": "I4/mmm", "property": "optical response and colour of a metal", "method": {"name": "r²SCAN", "program": "dft", "known_error": "In our tests on 21 metals, its reflectance near 633 nm missed the measured one by 4 percentage points in the median, but by 19 to 28 in copper, TiN and AuAl₂, and in an earlier test by 38 in VN."}, "notes": ["The spectrum is that of independent particles, without local fields or spin–orbit coupling. The free electrons' damping isn't calculated, but taken as 0.1 eV. The transitions between bands are smeared by 0.1 eV, and their lifetimes, which would smooth peaks and dips, are left out.", "A reflectance is a flat surface's at normal incidence, and the colour is that of its mirror reflection in daylight. They and ε are means over polarisations. The film is free-standing and has that mean ε, and the sunlight is AM1.5G. The sphere is far smaller than the wavelength, and a value for a range is a mean over photon energy.", "r²SCAN puts the filled d bands of Ag too high, so any transitions from them begin too low, in a true metal by some tenths of an eV. r²SCAN misplaces the f levels of La, so the transitions from or to them are unreliable.", "The lowest plasmon is taken as the first energy at which ε₁ rises through zero with an ε₂ under 2, or under 5 if that zero is sharp. The strongest peak of energy loss can lie far higher. Over 8 eV ε₁ often grazes zero, so the plasmon can be many eV wide, and another zero could have counted. Its energy hasn't been tested against measurement."], "structure": {"cell": {"a": 6.848, "c": 5.444}, "sites": [["La", "2a", 0, 0, 0], ["Pd", "8h", 0.3002, 0.3002, 0], ["Ag", "4d", 0, 0.5, 0.25]], "relaxed_in": "r²SCAN", "starting_structure": "a calculated one from the Alexandria database"}, "values": {"unscreened_plasma_energy_of_free_electrons_eV": 3.88, "polarisation_of_plasmon_and_onset": "none, as they are those of the mean ε", "lowest_plasmon_eV": 8.74, "interband_onset_eV": null, "reflectance_percent": {"450 nm": 48, "550 nm": 49, "633 nm": 51, "650 nm": 51}, "permittivity_at_633_nm": {"ε1": 0.14, "ε2": 17}, "interband_ε2": {"0.5 eV": 54, "0.75 eV": 35, "1 eV": 36, "1.25 eV": 31, "1.5 eV": 20, "2 eV": 17, "3 eV": 15, "5 eV": 6.6}, "colour_CIELAB": {"L*": 76, "a*": 1, "b*": 1, "C*": 1}, "sunlight_absorbed_by_an_opaque_piece_percent": 43, "daylight_through_a_10_nm_film_percent": 28, "width_of_hyperbolic_range_eV": 0.0, "absorption_of_a_small_sphere_in_water_um2_per_um3": {"400 to 700 nm": 16, "700 to 1350 nm": 6.1}, "mean_interband_ε2_from_800_to_2500_nm": 34}, "ground_state": {"method": "r²SCAN", "program": "dft", "energy_above_hull_meV_per_atom": 43, "magnetic_order": "none"}, "notes_on_the_results": {"notes": ["The mean ε₁ first rises through zero at 1.86 eV, but with an ε₂ of 17 that is too damped to count as a plasmon. The lowest zero that is sharp, or has little loss, is the plasmon at 8.74 eV.", "The mean ε₂ of the transitions between bands is already over 1 at 0.3 eV, the lowest energy that is looked at, so no onset is given. A clear window, in which it stays under 1 just above the plasmon, is looked for only where the plasmon lies under 5 eV.", "At 633 nm, by axis, ε is 1.4 + 16i across c and −2.4 + 19i along c. Depending on the polarisation, it reflects 48% across c and 55% along c, a contrast of 7 points.", "The absorption of a small sphere of it in water has no strong, clear peak between 0.5 and 5 eV, but rises to 81 μm² per μm³ by 5 eV. The sphere's plasmon needs ε₁ near −3.5 and a small ε₂.", "From 1.79 eV to 2.50 eV, ε₁ is negative for one polarisation and positive for another, and that is the widest of several such stretches. But to count as hyperbolic it has to be larger in size than ε₂ in both, and no such range is 0.05 eV wide. Within that stretch it comes nearest at 2.12 eV, where ε is 2.3 + 16i across c and −3.2 + 16i along c."]}, "run_times": {"this_property": ["r²SCAN single point with independent-particle optics (7 atoms, 8×8×8 k-mesh, 132 bands, k·p interpolation between the k-points): 98 s on 4 vCPUs (AMD EPYC)."]}}